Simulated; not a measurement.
{"material": "amorphous Hf₇₈Zr₁₇Al₅ oxynitride with 37% N", "family": "amorphous high-κ oxides", "design": {"base": "Hf", "second": "Al", "second_percent": 5, "third": "Zr", "third_percent": 17, "fourth": null, "fourth_percent": 0, "nitrogen": 37}, "nominal_atomic_percent": {"Al": 1.88, "Hf": 29.25, "N": 23.12, "O": 39.38, "Zr": 6.38}, "method": "One cell of this glass, which learned potentials quenched from the melt and DFT then relaxed. One cell's values scatter about the glass's. Springs kept the hot anions from pairing. So fast a quench leaves more disorder than a real glass has, and the composition may really crystallise or unmix. VASP then calculated the cells in r²SCAN+rVV10 at one k-point, without spin. A cell counts as relaxed if no force is over 0.15 eV/Å. A learned potential proposes how the ions follow a strain or a field, and directions in which it slides are pinned. That can leave one cell's modulus a fifth too high. The moduli are Voigt's averages, an upper bound. Neighbours are counted within 1.32 times the cation's usual distance to its three nearest anions, and their means are over the cations. The mean bond length averages each kind of bond's median. The formation energy is from the elements' crystals and molecules, whose runs had their own cutoff and k-meshes, with no correction. The electrons' responses are plain r²SCAN's. The spectrum is of independent electrons on a finer mesh, with the empty bands raised by HSE06's shift. Tauc's line is fitted where α is 30,000 to 200,000 per cm, and no gap is given where it ends well below the cells' lowest transitions. The index is at 633 nm, from ε∞ in a finite field, with that spectrum's dispersion.", "check_against_measurements": {"summary": "Against measurements on dense films and bulk glasses of oxides and oxynitrides, this method's mean error, and its root-mean-square error in a change, were: density 1% low and 5% (45 cases); Young's modulus 18% low and 21% (29 cases); index 1% high and 3% (34 cases); dielectric constant κ 3% low and 37% (76 cases); Tauc gap 13% low and 23% (31 cases, and 1 with no value). Over amorphous materials of all sorts, they were 1% high and 2% for 50 bond lengths, and 1% high and 13% for 53 coordination numbers. No formation energy or thermal conductivity was compared.", "properties": {"density": {"bar": "met", "least_change_taken_as_resolved": "12%"}, "Young's modulus": {"bar": "missed, with an error in a change of 21% (23% among films), against a bar of 11% and 64% for predicting no change", "least_change_taken_as_resolved": "26%"}, "refractive index": {"bar": "missed, with an error in a change of 4.1% among films, against a bar of 3.5% and 19% for predicting no change", "least_change_taken_as_resolved": "7%"}, "dielectric constant κ": {"bar": "missed, with an error in a change of 37% (45% among films), against a bar of 15% and 90% for predicting no change", "least_change_taken_as_resolved": "57%"}, "Tauc gap": {"bar": "missed, with an error in a change of 23%, against a bar of 9% and 39% for predicting no change", "least_change_taken_as_resolved": "26%"}, "mean bond length": {"bar": "missed, with an error in a change of 2.7% among films, against a bar of 2% and 22% for predicting no change", "least_change_taken_as_resolved": "4%"}, "mean coordination number": {"bar": "missed, with an error in a change of 13% (15% among films), against a bar of 10% and 69% for predicting no change", "least_change_taken_as_resolved": "17%"}}}, "atoms_in_the_cell": {"Al": 2, "Hf": 28, "N": 22, "O": 38, "Zr": 6}, "density_g_per_cm3": 8.578, "youngs_modulus_gpa": 154.18, "mean_coordination": 5.917, "mean_bond_length_angstrom": 2.118, "formation_energy_ev_per_atom": -2.904, "bulk_modulus_gpa": 113.932, "shear_modulus_gpa": 60.488, "failures": [], "structure_from_the_learned_potential": {"cubic_cell_side_angstrom": 10.803, "positions_angstrom": {"Al": [[8.468, 8.421, 2.579], [9.272, 6.07, 9.241]], "Hf": [[9.314, 9.966, 5.069], [4.328, 0.683, 0.439], [4.436, 4.713, 6.721], [6.958, 0.74, 8.325], [3.861, 7.043, 4.515], [2.25, 2.496, 4.494], [7.62, 3.841, 8.173], [6.847, 3.459, 0.533], [6.818, 0.135, 2.65], [9.198, 6.708, 6.221], [10.433, 3.882, 6.566], [6.657, 9.066, 10.206], [9.486, 10.462, 0.477], [3.656, 7.919, 9.133], [9.545, 9.028, 8.401], [1.636, 5.447, 9.725], [5.143, 2.808, 3.222], [4.782, 1.375, 6.109], [3.811, 8.498, 1.31], [0.701, 7.88, 0.672], [7.902, 2.099, 5.383], [1.629, 10.702, 9.854], [1.669, 6.804, 6.793], [6.332, 6.185, 9.505], [0.693, 7.977, 3.679], [1.812, 2.599, 1.215], [9.608, 5.379, 1.304], [6.448, 9.443, 5.818]], "N": [[5.479, 10.646, 7.173], [6.117, 5.168, 7.768], [2.531, 4.287, 0.199], [7.547, 9.367, 3.917], [5.21, 7.306, 0.132], [2.06, 8.029, 5.211], [9.103, 5.171, 7.646], [10.151, 9.192, 2.063], [3.084, 6.013, 8.216], [2.539, 7.069, 0.011], [3.313, 9.671, 10.435], [0.426, 0.806, 0.662], [2.789, 1.695, 10.253], [8.02, 4.96, 10.196], [8.264, 10.3, 9.389], [0.024, 9.243, 10.008], [5.759, 1.851, 1.503], [1.618, 0.646, 7.949], [1.987, 8.792, 2.247], [10.594, 6.201, 10.487], [5.934, 0.988, 4.381], [0.815, 1.916, 3.204]], "O": [[7.993, 0.19, 6.36], [2.899, 0.741, 5.316], [5.772, 0.023, 9.885], [2.322, 8.683, 7.76], [7.154, 2.387, 9.586], [0.205, 5.724, 5.771], [9.553, 3.25, 4.713], [3.141, 3.339, 2.755], [4.201, 3.181, 5.089], [8.875, 0.889, 4.022], [0.768, 3.991, 8.459], [3.907, 6.766, 2.568], [8.236, 3.981, 2.063], [5.619, 4.542, 2.145], [4.896, 8.564, 5.078], [10.744, 3.694, 1.415], [5.409, 5.755, 4.893], [8.443, 1.139, 1.566], [8.125, 8.439, 6.659], [5.628, 8.086, 8.591], [5.192, 9.941, 1.753], [8.133, 7.534, 9.381], [0.529, 10.104, 4.428], [8.237, 5.605, 4.991], [6.49, 2.408, 6.927], [8.172, 6.68, 2.297], [8.968, 2.56, 7.157], [3.988, 2.879, 7.556], [2.946, 5.605, 5.638], [10.587, 7.301, 7.819], [0.212, 6.517, 2.316], [7.685, 9.325, 1.168], [5.388, 4.549, 10.436], [10.485, 9.876, 6.813], [9.721, 7.968, 4.6], [2.934, 0.817, 1.983], [1.415, 3.035, 6.168], [6.838, 3.444, 4.212]], "Zr": [[1.136, 10.723, 2.476], [4.06, 5.464, 0.909], [9.677, 2.443, 2.769], [1.701, 10.089, 6.348], [2.227, 2.508, 8.385], [6.976, 5.394, 3.589]]}}, "structure_relaxed_by_dft": {"cubic_cell_side_angstrom": 10.804, "positions_angstrom": {"Al": [[8.49, 8.407, 2.583], [9.252, 6.081, 9.247]], "Hf": [[9.319, 9.971, 5.086], [4.351, 0.664, 0.437], [4.443, 4.725, 6.707], [6.985, 0.755, 8.317], [3.859, 7.023, 4.519], [2.239, 2.539, 4.505], [7.604, 3.851, 8.165], [6.854, 3.463, 0.53], [6.846, 0.131, 2.635], [9.167, 6.731, 6.206], [10.415, 3.903, 6.566], [6.668, 9.09, 10.211], [9.506, 10.458, 0.474], [3.66, 7.93, 9.147], [9.547, 9.031, 8.397], [1.613, 5.468, 9.704], [5.127, 2.784, 3.211], [4.743, 1.379, 6.142], [3.824, 8.483, 1.332], [0.693, 7.875, 0.68], [7.888, 2.103, 5.387], [1.649, 10.674, 9.823], [1.651, 6.804, 6.791], [6.328, 6.191, 9.52], [0.703, 7.958, 3.693], [1.809, 2.595, 1.212], [9.616, 5.368, 1.297], [6.439, 9.541, 5.738]], "N": [[5.474, 10.665, 7.2], [6.107, 5.189, 7.764], [2.525, 4.24, 0.105], [7.571, 9.367, 3.899], [5.177, 7.275, 0.149], [2.073, 8.047, 5.235], [9.098, 5.185, 7.653], [10.167, 9.181, 2.048], [3.089, 6.03, 8.206], [2.536, 7.051, 0.017], [3.334, 9.658, 10.447], [0.47, 0.786, 0.667], [2.793, 1.656, 10.279], [8.015, 4.969, 10.212], [8.27, 10.296, 9.402], [0.033, 9.254, 10.007], [5.79, 1.825, 1.512], [1.669, 0.688, 7.94], [2.001, 8.771, 2.266], [10.584, 6.233, 10.485], [5.931, 0.924, 4.419], [0.816, 1.919, 3.212]], "O": [[8.012, 0.222, 6.382], [2.878, 0.765, 5.301], [5.79, 0.047, 9.879], [2.298, 8.695, 7.799], [7.168, 2.398, 9.59], [0.176, 5.742, 5.746], [9.541, 3.26, 4.718], [3.128, 3.367, 2.72], [4.202, 3.166, 5.074], [8.868, 0.893, 4.035], [0.746, 4.02, 8.444], [3.901, 6.727, 2.577], [8.233, 3.992, 2.067], [5.613, 4.5, 2.142], [4.929, 8.518, 5.101], [10.741, 3.677, 1.407], [5.382, 5.702, 4.888], [8.476, 1.134, 1.576], [8.143, 8.504, 6.614], [5.634, 8.089, 8.643], [5.234, 9.913, 1.716], [8.138, 7.548, 9.364], [0.528, 10.082, 4.432], [8.176, 5.587, 5.038], [6.468, 2.429, 6.92], [8.185, 6.663, 2.312], [8.948, 2.576, 7.151], [3.974, 2.903, 7.562], [2.917, 5.599, 5.63], [10.58, 7.311, 7.797], [0.207, 6.508, 2.316], [7.711, 9.312, 1.163], [5.383, 4.548, 10.449], [10.499, 9.911, 6.823], [9.71, 7.972, 4.583], [2.972, 0.816, 2.008], [1.398, 3.054, 6.174], [6.842, 3.4, 4.17]], "Zr": [[1.167, 10.726, 2.488], [4.032, 5.422, 0.918], [9.678, 2.449, 2.79], [1.703, 10.107, 6.352], [2.239, 2.557, 8.449], [6.982, 5.368, 3.572]]}}, "run_times": ["melt and quench on the learned potential PET-MAD-S 1.6 (with VASP's single points, to correct its pressure), 6 runs (96 to 101 atoms): 5,784 to 6,313 s each on 4 vCPUs (AMD EPYC).", "r²SCAN+rVV10 relaxation in VASP, 6 runs (96 to 101 atoms): 322 to 979 s each on 16 vCPUs (AMD EPYC, Intel Xeon).", "r²SCAN response to a field in VASP, 4 runs (96 to 101 atoms): 1,564 to 2,293 s each on 16 vCPUs (AMD EPYC).", "r²SCAN+rVV10 force constants in VASP, 4 runs (96 to 101 atoms): 599 to 1,099 s each on 16 vCPUs (AMD EPYC).", "r²SCAN+rVV10 elastic constants in VASP, 6 runs (96 to 101 atoms): 812 to 1,261 s each on 16 vCPUs (AMD EPYC, Intel Xeon).", "HSE06 levels in VASP, 4 runs (96 to 101 atoms): 197 to 337 s each on 16 vCPUs (AMD EPYC, Intel Xeon).", "r²SCAN optical spectrum in VASP, 4 runs (96 to 101 atoms): 424 to 893 s each on 16 vCPUs (AMD EPYC, Intel Xeon)."]}